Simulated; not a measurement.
{"formula": "ScAu3Al", "space_group": "C2/m", "property": "Mössbauer parameters", "of": {"nucleus": "197Au"}, "method": {"name": "r²SCAN", "program": "dft", "known_error": "Those of linear gold(I) were 11 to 38% too small, and those of square-planar gold(III) up to 1.9 mm/s off, most of all where the measured one is near zero."}, "notes": ["Spin–orbit coupling is left out, which can move the gradients at and beside Au. In our tests it moved some heavy elements' by next to nothing, and Bi's in Bi₂Se₃ by over half.", "Where the asymmetry is near 1, the signs and Vzz's axis say little.", "The line was fitted to shifts from −1.47 to +2.45 mm/s, so one outside that range may be further off."], "structure": {"cell": {"a": 14.559, "b": 4.877, "c": 4.92, "beta": 92.31}, "sites": [["Sc", "4i", 0.1496, 0, 0.2721], ["Au", "4i", 0.0536, 0, 0.7584], ["Au", "4i", 0.2506, 0, 0.7915], ["Au", "4i", 0.4477, 0, 0.7458], ["Al", "4i", 0.361, 0, 0.2518]], "relaxed_in": "r²SCAN", "starting_structure": "a calculated one from the Alexandria database"}, "values": {"sites": {"Au1": {"isomer_shift_mm_per_s": null, "quadrupole_splitting_mm_per_s": 1.33, "Vzz_1e21_V_per_m2": 10.9, "asymmetry": 0.98}, "Au2": {"isomer_shift_mm_per_s": null, "quadrupole_splitting_mm_per_s": -1.34, "Vzz_1e21_V_per_m2": -12.6, "asymmetry": 0.17, "Vzz_axis": "at 39° to its shortest bond (to Al)"}, "Au3": {"isomer_shift_mm_per_s": null, "quadrupole_splitting_mm_per_s": -1.25, "Vzz_1e21_V_per_m2": -11.0, "asymmetry": 0.68, "Vzz_axis": "at 52° to its shortest bond (to Al)"}}}, "ground_state": {"method": "r²SCAN", "program": "dft", "energy_above_hull_meV_per_atom": 33, "magnetic_order": "none"}, "notes_on_the_results": {"notes": ["The parameters are for atoms at rest. Velocities are for the γ ray of 77.3 keV. The splitting has the sign of eQVzz, for the ground level's tabulated quadrupole moment Q of +547 mb (Stone, IAEA, INDC(NDS)-0833, 2021). A site's number counts its element's sites in the structure's order.", "At Au1 the isomer shift comes out as +3.73 mm/s.", "At Au1 the asymmetry is so near 1 that the quadrupole splitting and Vzz have no sign.", "At Au2 the isomer shift comes out as +3.70 mm/s.", "At Au3 the isomer shift comes out as +2.92 mm/s.", "By Löwdin's projections in the DFT code, Au1's d orbitals hold 9.64 electrons, and dxy + dx²−y² − (dxz + dyz)/2 − dz² is −0.02, with z along the axis of Vzz; Au2's d orbitals hold 9.60 electrons, and dxy + dx²−y² − (dxz + dyz)/2 − dz² is +0.01, with z along the axis of Vzz; Au3's d orbitals hold 9.63 electrons, and dxy + dx²−y² − (dxz + dyz)/2 − dz² is +0.03, with z along the axis of Vzz. These counts move charge from anions to cations, so they compare only between sites with like neighbours, and to about 0.03 electron. A positive imbalance makes Vzz more positive, but uneven p orbitals, which aren't counted, often outweigh it.", "The isomer shift is against a source in Pt, from the density at the nucleus by a straight line that is fitted to the measured shifts of 12 sites. It misses those by nearly a fifth of their range, so the shift isn't given as a value."]}, "run_times": {"this_property": ["r²SCAN single point with electric field gradients (10 atoms, 2,304 k-points): 1.7 min on 16 vCPUs (Intel Xeon).", "r²SCAN single point with electric field gradients on a coarser k-mesh as a check (10 atoms, 1,200 k-points): 2.0 min on 4 vCPUs (Intel Xeon).", "r²SCAN single point (10 atoms, 480 k-points): 18 s on 16 vCPUs (AMD EPYC).", "Together these used 40 vCPU-minutes."]}}